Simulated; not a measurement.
{"material": "amorphous Ge₄₆Se₂₇Te₂₇", "family": "selector and phase-change alloys", "design": {"base": "Ge", "second": "Te", "second_percent": 27, "third": "Se", "third_percent": 27, "fourth": null, "fourth_percent": 0}, "nominal_atomic_percent": {"Ge": 46.0, "Se": 27.0, "Te": 27.0}, "method": "One cell of this glass, which learned potentials quenched from the melt and DFT then relaxed. One cell's values scatter about the glass's. The melts were cooled under a load, which was chosen to bring six trial glasses near their measured densities. So fast a quench leaves more disorder than a real glass has, and the composition may really crystallise or unmix. VASP then calculated the cells in r²SCAN+rVV10 at one k-point, without spin. A cell counts as relaxed if no force is over 0.15 eV/Å. A learned potential proposes how the ions follow a strain or a field, and directions in which it slides are pinned. That can leave one cell's modulus a fifth too high. The moduli are Voigt's averages, an upper bound. Neighbours are counted within 0.4 Å of the sum of their covalent radii but not across four-membered rings, and their means are over the atoms. The mean bond length averages each kind of bond's median. The formation energy is from the elements' crystals and molecules, whose runs had their own cutoff and k-meshes, with no correction. The electrons' responses are plain r²SCAN's. The spectrum is of independent electrons on a finer mesh, with the empty bands raised by HSE06's shift. Tauc's line is fitted where α is 100,000 to 400,000 per cm. The index is at 1550 nm, from that spectrum alone. The index leaves out the defects' absorption, below the Tauc gap or under 0.25 eV in r²SCAN. A nearly gapless cell's index can be a fifth from the others'.", "check_against_measurements": {"summary": "Against measurements on chalcogenide films and glasses, this method's mean error, and its root-mean-square error in a change, were: density 3% low and 4% (32 cases, and 1 with no value); Young's modulus 14% low and 20% (32 cases); index 7% high and 11% (18 cases); dielectric constant κ 4% high and 24% (8 cases, and 2 with no value); Tauc gap 22% low and 29% (27 cases). Over amorphous materials of all sorts, they were 1% high and 2% for 50 bond lengths, and 1% high and 13% for 53 coordination numbers. Between like materials the Tauc gap did no better than predicting no change. There were too few cases to judge dielectric constant κ. No formation energy or thermal conductivity was compared.", "properties": {"density": {"bar": "met", "least_change_taken_as_resolved": "10%"}, "Young's modulus": {"bar": "missed, with an error in a change of 20%, against a bar of 13% and 44% for predicting no change", "least_change_taken_as_resolved": "22%"}, "refractive index": {"bar": "missed, with an error in a change of 11%, against a bar of 3.5% and 22% for predicting no change", "least_change_taken_as_resolved": "13%"}, "mean bond length": {"bar": "missed, with an error in a change of 2.7% among films, against a bar of 2% and 22% for predicting no change", "least_change_taken_as_resolved": "4%"}, "mean coordination number": {"bar": "missed, with an error in a change of 13% (15% among films), against a bar of 10% and 69% for predicting no change", "least_change_taken_as_resolved": "17%"}}, "failed": {"Tauc gap, between like materials": "an error in a change of 29%, against a bar of 9% and 24% for predicting no change"}}, "atoms_in_the_cell": {"Ge": 46, "Se": 27, "Te": 27}, "density_g_per_cm3": 5.105, "youngs_modulus_gpa": 25.462, "mean_coordination": 2.9, "mean_bond_length_angstrom": 2.57, "formation_energy_ev_per_atom": -0.034, "static_dielectric_constant": 21.895, "refractive_index": 4.088, "tauc_gap_ev": 0.657, "bulk_modulus_gpa": 20.152, "shear_modulus_gpa": 9.873, "electronic_dielectric_constant": 13.2, "hse06_gap_between_levels_at_gamma_ev": 0.76, "failures": [], "structure_from_the_learned_potential": {"cubic_cell_side_angstrom": 14.195, "positions_angstrom": {"Ge": [[4.067, 1.666, 3.531], [8.388, 1.078, 12.461], [6.445, 11.263, 12.111], [7.807, 8.315, 8.971], [10.424, 2.659, 5.529], [10.56, 5.586, 7.522], [2.25, 9.534, 7.654], [4.056, 5.901, 7.398], [11.407, 1.962, 9.125], [5.843, 0.514, 11.864], [5.296, 7.892, 8.598], [9.649, 9.819, 8.118], [2.595, 9.805, 2.137], [13.171, 2.211, 7.279], [10.223, 10.145, 11.77], [0.833, 2.849, 10.489], [10.724, 13.556, 0.033], [9.879, 6.584, 11.213], [5.15, 7.127, 0.582], [7.497, 1.173, 8.613], [0.67, 1.269, 1.345], [9.872, 0.236, 5.592], [12.189, 9.666, 7.962], [13.387, 11.821, 1.589], [9.163, 5.967, 5.386], [3.418, 13.546, 9.534], [4.208, 5.214, 10.963], [0.424, 4.786, 0.587], [13.029, 6.18, 8.512], [3.921, 13.478, 4.225], [0.098, 11.403, 9.84], [8.071, 9.042, 4.292], [10.363, 12.126, 4.828], [6.761, 5.864, 13.119], [3.031, 4.175, 0.98], [1.206, 14.169, 7.908], [6.216, 0.956, 6.364], [0.515, 8.738, 13.633], [1.579, 6.141, 8.676], [1.128, 13.687, 12.132], [10.874, 3.095, 12.836], [8.856, 7.193, 1.462], [1.567, 12.063, 2.087], [11.843, 10.184, 2.717], [11.47, 5.499, 14.054], [6.657, 13.693, 1.1]], "Se": [[1.386, 8.46, 9.55], [3.995, 5.979, 2.321], [4.987, 4.25, 8.974], [0.901, 11.477, 7.455], [8.594, 6.05, 9.027], [12.422, 11.041, 5.032], [9.456, 14.027, 7.883], [2.386, 13.89, 0.749], [4.592, 13.378, 6.479], [1.677, 12.775, 4.331], [7.996, 5.06, 1.017], [4.953, 4.11, 12.919], [13.548, 0.147, 6.211], [1.79, 5.189, 10.992], [2.412, 11.8, 11.049], [0.099, 2.566, 13.637], [5.107, 12.939, 13.402], [9.713, 11.706, 2.623], [12.53, 3.735, 5.504], [9.8, 11.508, 9.785], [8.247, 8.547, 11.396], [4.562, 10.066, 7.883], [13.607, 6.236, 13.072], [10.58, 7.829, 14.166], [13.852, 13.959, 9.894], [9.65, 3.246, 7.768], [7.15, 7.203, 5.705]], "Te": [[12.679, 0.134, 2.156], [5.379, 11.95, 2.754], [12.093, 8.035, 10.26], [4.729, 7.735, 11.147], [8.669, 3.788, 4.051], [8.574, 3.521, 11.5], [1.426, 2.924, 7.833], [3.566, 9.212, 14.004], [13.285, 11.305, 13.24], [4.043, 9.354, 4.258], [12.858, 7.703, 6.263], [1.795, 8.165, 5.464], [12.521, 4.806, 2.203], [6.254, 13.024, 9.785], [7.699, 0.371, 4.25], [10.862, 0.302, 11.674], [10.38, 7.54, 3.665], [6.877, 8.877, 1.618], [4.891, 3.072, 5.537], [8.687, 11.664, 13.506], [9.304, 1.569, 0.728], [3.158, 1.374, 11.353], [0.351, 8.435, 2.15], [1.689, 2.788, 3.276], [5.5, 1.994, 1.431], [8.321, 11.079, 6.228], [12.383, 4.049, 10.515]]}}, "structure_relaxed_by_dft": {"cubic_cell_side_angstrom": 14.262, "positions_angstrom": {"Ge": [[4.197, 1.799, 3.477], [8.143, 1.409, 12.593], [6.4, 11.064, 12.303], [7.762, 8.472, 8.783], [10.567, 2.597, 5.431], [10.37, 5.741, 7.484], [2.182, 9.554, 7.807], [4.02, 5.969, 7.422], [11.39, 1.88, 9.205], [5.882, 0.221, 11.932], [5.265, 7.986, 8.648], [9.706, 9.634, 7.674], [2.577, 10.053, 2.356], [13.19, 1.968, 7.426], [10.494, 10.159, 11.439], [0.862, 2.847, 10.711], [10.941, 13.712, 0.565], [9.871, 6.607, 10.945], [4.838, 7.19, 0.43], [7.785, 1.546, 8.379], [0.66, 1.372, 1.567], [9.989, 0.172, 5.479], [12.271, 9.351, 7.607], [13.568, 12.058, 1.929], [8.995, 5.99, 5.325], [3.592, 13.127, 9.528], [4.416, 5.176, 10.976], [0.369, 4.884, 0.785], [13.568, 6.073, 8.749], [4.124, 13.767, 4.456], [14.202, 11.377, 10.243], [7.245, 8.904, 4.211], [10.388, 12.124, 4.59], [7.095, 5.714, 13.057], [2.923, 4.403, 1.185], [1.092, 13.923, 8.136], [6.537, 1.464, 6.158], [0.547, 9.075, 13.741], [1.806, 6.232, 8.967], [1.213, 13.72, 12.32], [11.061, 3.129, 13.053], [8.622, 7.292, 1.344], [1.656, 12.321, 2.516], [12.101, 10.098, 2.482], [11.527, 5.383, 14.247], [6.725, 13.718, 1.162]], "Se": [[1.619, 8.481, 9.833], [3.76, 6.324, 2.462], [4.977, 4.241, 8.895], [0.559, 11.29, 7.732], [8.314, 6.119, 8.904], [12.355, 10.826, 4.908], [9.376, 14.072, 7.737], [2.381, 14.061, 1.028], [4.881, 14.023, 6.685], [1.855, 13.156, 4.728], [7.543, 5.195, 1.226], [5.223, 4.063, 12.883], [13.396, 14.029, 6.599], [1.973, 5.18, 11.208], [2.332, 11.704, 11.243], [0.096, 2.615, 13.911], [5.119, 12.872, 13.583], [9.796, 12.07, 2.27], [12.779, 3.364, 5.517], [10.382, 11.334, 9.308], [8.423, 8.719, 11.178], [4.477, 10.222, 8.01], [13.612, 6.178, 13.251], [10.386, 7.542, 14.016], [13.841, 13.916, 10.226], [9.734, 3.227, 7.693], [6.788, 6.863, 5.609]], "Te": [[12.77, 0.254, 2.661], [5.446, 12.089, 2.952], [12.227, 7.96, 10.124], [4.984, 7.682, 11.274], [9.031, 3.866, 3.786], [8.801, 3.798, 11.656], [1.376, 2.739, 8.005], [3.348, 9.601, 14.179], [13.622, 11.716, 13.565], [4.029, 9.603, 4.485], [13.131, 7.028, 6.34], [1.842, 8.12, 5.607], [12.503, 4.98, 2.381], [6.385, 12.699, 10.034], [7.814, 0.418, 4.105], [9.851, 14.112, 11.346], [9.856, 7.886, 3.632], [6.787, 9.124, 1.07], [5.221, 3.494, 5.146], [8.937, 12.014, 13.07], [9.383, 1.776, 0.691], [3.646, 1.2, 11.05], [0.337, 8.598, 2.215], [1.779, 2.971, 3.381], [5.504, 1.906, 1.285], [8.309, 11.05, 5.905], [12.58, 4.063, 10.363]]}}, "run_times": ["melt and quench on a learned NEP in LAMMPS, and an anneal on PET-MAD-S 1.6, 6 runs (100 atoms): 879 to 1,180 s each on 4 vCPUs (AMD EPYC, Intel Xeon).", "r²SCAN+rVV10 relaxation in VASP, 6 runs (100 atoms): 542 to 2,140 s each on 16 vCPUs (AMD EPYC, Intel Xeon).", "r²SCAN response to a field in VASP, 3 runs (100 atoms): 2,929 to 3,742 s each on 16 vCPUs (AMD EPYC).", "r²SCAN+rVV10 force constants in VASP, 3 runs (100 atoms): 640 to 891 s each on 16 vCPUs (AMD EPYC).", "r²SCAN+rVV10 elastic constants in VASP, 6 runs (100 atoms): 926 to 1,493 s each on 16 vCPUs (AMD EPYC).", "HSE06 levels in VASP, 4 runs (100 atoms): 207 to 257 s each on 16 vCPUs (AMD EPYC).", "r²SCAN optical spectrum in VASP, 4 runs (100 atoms): 431 to 939 s each on 16 vCPUs (AMD EPYC, Intel Xeon).", "r²SCAN response to a field in VASP, with no result: 91 s on 16 vCPUs (AMD EPYC)."]}